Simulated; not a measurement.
{"formula": "Pd3Cu3Au2", "space_group": "Pmmm", "property": "orbital make-up of the electronic states", "method": {"name": "r²SCAN, with Löwdin's projections of the states", "program": "our DFT code", "known_error": "In our tests on 61 crystals, our DFT code and VASP agreed within 0.05 eV on a centre and 1 point on a share nine times in ten, but another choice of orbitals often changes a share by 10 to 60% of itself, and typically moves a centre by 0.1 eV, or by 0.3 for an early metal's d and 0.7 for a metal's p."}, "notes": ["Our DFT code projects the states on free atoms' orbitals, made orthogonal by Löwdin's method, and our own script averages over energy, so counts and shares are approximate.", "A shell's centre is the mean energy of the middle 80% of its filled states, over all its element's atoms, and its marks are the means around their 10% and 90% points. Its count includes its share of the bonds, so a formally empty shell has one too.", "Energies are from the Fermi level, and states are counted down to −12 eV. A shell may have gaps between its marks, so its centre is a mean and needn't be a level. Weight in a distant band can pull a mark far out, and the centre too.", "Densities of states are of both spins, and are converged to about 5%, except beside narrow peaks and in dips. Those at the Fermi level are averaged over about 0.1 eV, so beside a steep edge they take in its tail.", "The rest of the states lies in shells that aren't named, such as most elements' outer s, or in no orbital, as between the atoms. Most metals' empty p shells aren't projected on, so their neighbours' counts and shares take in part of that weight.", "These states are calculated without spin–orbit coupling, which would split Au 5d."], "values": {"filled_shells": {"Pd 4d": {"electrons_per_atom": 9.4, "centre_eV": -2.46, "lower_mark_eV": -5.0, "upper_mark_eV": -0.7}, "Cu 3d": {"electrons_per_atom": 9.8, "centre_eV": -2.22, "lower_mark_eV": -3.9, "upper_mark_eV": -1.1}, "Au 5d": {"electrons_per_atom": 9.7, "centre_eV": -4.5, "lower_mark_eV": -5.8, "upper_mark_eV": -1.7}}, "states_at_the_fermi_level_per_eV_per_atom": 0.36, "mean_states_per_eV_per_atom_in_ranges_from_the_fermi_level": {"−1.5 to 0 eV": 1.54, "−0.3 to 0 eV": 0.4, "0 to 0.3 eV": 0.36, "0 to 1.5 eV": 0.27}, "shares_at_the_fermi_level_percent": {"Pd 4d": 41, "Cu 3d": 14, "Au 5d": 7, "the rest": 38}, "states_at_the_fermi_level_per_eV_per_atom_of_its_element": {"Pd 4d": 0.39, "Cu 3d": 0.14, "Au 5d": 0.098}}, "structure": {"cell": {"a": 3.724, "b": 3.948, "c": 7.814}, "sites": [["Pd", "1a", 0, 0, 0], ["Pd", "1c", 0, 0, 0.5], ["Pd", "1f", 0.5, 0.5, 0], ["Cu", "1h", 0.5, 0.5, 0.5], ["Cu", "2s", 0.5, 0, 0.2511], ["Au", "2r", 0, 0.5, 0.258]], "relaxed_in": "r²SCAN", "starting_structure": "a calculated one from the Alexandria database"}, "ground_state": {"method": "r²SCAN", "program": "our DFT code", "energy_above_hull_meV_per_atom": 28, "magnetic_order": "none"}, "notes_on_the_results": {"notes": ["Within 1.5 eV of the Fermi level the density of states, per eV and atom and averaged over about 0.1 eV, is highest (2.58) at −1.45 eV. Within 1.5 eV of the Fermi level it is lowest (0.20) at +1.20 eV."]}, "run_times": {"this_property": ["Our DFT code, r²SCAN single point with density of states (8 atoms, 450 k-points, 2,754-point k-mesh for the density of states): 25 s on 16 vCPUs (AMD EPYC)."]}}